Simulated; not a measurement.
{"layers_of": "O", "formula": "O", "series": "Only the coverage changes.", "face": "PtSi(011)", "about": "Part of a network of reactions for the thermal atomic layer deposition of PtSi on itself. The slab was cut from the crystal at rev-vdW-DF2's lattice (a = 5.657, b = 3.626, c = 5.967 Å), and is 8.2 Å thick, with its lowest 50% of atoms held and Si outermost. In rev-vdW-DF2 it had the lowest surface energy of 37 endings of 9 low-index faces that aren't polar, each in its smallest cell, at chemical potentials midway between those of the film's equilibria with its two neighbouring solids. In rev-vdW-DF2's tests of this slab with Cl, CO and an adatom, a finer k-mesh than the energies' moved an energy of adsorption by up to 0.02 eV (1.4%), and more held layers by 0.11 eV (9.7%), where the percentages are of those energies' mean size.", "method": "Plane-wave PAW DFT in our DFT code. rev-vdW-DF2 made the structures and vibrations, from starts that learned potentials proposed, and r²SCAN+rVV10, optB88-vdW and RPBE are single points on those structures. optB88-vdW is close kin to rev-vdW-DF2, so their agreement shows little. RPBE has no dispersion, so it binds large fragments too weakly, to the slab and to each other. A star marks what is adsorbed. Energies are electronic, with no zero-point energy unless they say so. PET-MAD ran with D3 dispersion. The slab is Pt48Si48, with its lowest 48 atoms held, in a cell of 1.58 nm² by 22.5 Å, with a dipole correction. Its k-mesh is 2×2 shifted for structures and 2×2 shifted for energies, which are extrapolated from a Gaussian smearing of 0.2 eV. Each energy had a search for lower electronic states. rev-vdW-DF2's also tested for a magnet, and the other methods have spin only where it found one. Each layer is the lowest that was found with every copy whole and touching the slab, and with no atom of the slab over about 1.8 Å from its site. It has to repeat with the cell, so an order that doesn't fit is missed. Copies may not come within bonding distance, of about 1.25 single bonds, except by metal, Si or B atoms, or as bare P. Nothing here tests a layer against breaking up, or against a compound of the film.", "known_errors": ["Against 9 binding energies of H, O and small molecules on Ru, Rh and Ir, derived from measurements, the mean absolute error was 0.33 eV (29% of the mean size) in rev-vdW-DF2, 0.49 (43%) in r²SCAN+rVV10, 0.33 (29%) in optB88-vdW and 0.29 (25%) in RPBE. In rev-vdW-DF2, all of them were too strong. RPBE's error is mostly that of NH₃ and two alkanes, which it binds too weakly or not at all. In rev-vdW-DF2, 7 differences between them of over 0.2 eV (0.61 on average) were 25% off, and 100% had the right sign. So rev-vdW-DF2 missed our pass mark (0.2 eV and 25%, with differences under 50% off and 85% right in sign). Trends between faces are barely tested. No measured case had a halogen, a precursor or a large ligand, or was on Mo or a compound.", "Against the 7 densest layers seen in vacuum on Ru and Rh, the mean absolute error was 0.10 of a layer (17% of the mean size) in rev-vdW-DF2, 0.14 (23%) in r²SCAN+rVV10, 0.10 (17%) in optB88-vdW and 0.08 (14%) in RPBE. Ours end where one more molecule binds by under 30 kT, partly at assumed temperatures, and Cl's and Br's were 56% and 31% too dense in rev-vdW-DF2, though slow sticking may limit the measured ones. Against 2 measured falls of binding with coverage on Ru, the mean absolute error was 0.18 eV (41% of the mean size) in rev-vdW-DF2, 0.15 (34%) in r²SCAN+rVV10, 0.18 (40%) in optB88-vdW and 0.07 (16%) in RPBE. So rev-vdW-DF2 met our pass mark (20% in the layers, and 0.2 eV and 50% in the falls). No measured case was of a large ligand, or on Mo or a compound.", "For 42 random fragments and faces, a search twice as long from another seed differed by 0.010 eV a copy on average over 216 counts (4% of their mean change with coverage), and 0.24 at worst, where no atom of the slab had moved by over 0.8 Å. Where one had, it was 0.037 eV a copy on average over 69 counts (11% of their mean change with coverage), and 0.23 at worst.", "In 54 random cases with no spin in the narrower cells, VASP's r²SCAN+rVV10 gave the changes in a copy's mean energy with coverage within 0.011 eV of this program's on average (2.4% of their mean size), and 0.05 eV at worst."], "search": "At each count the learned potential PET-MAD began 64 to 128 relaxations, of ordered and random arrangements and of changes to the lowest. Another learned potential also ranked the lowest, with short anneals. DFT relaxed up to 4 of each count, and a lower one may exist.", "reaction": "½ O2(g) → O*", "how_to_read": "A further copy's energy is the mean for those added since the row before. Structures have z from the clean slab's highest atom. Only the last listed copy vibrates, with everything else still, and it needn't be a typical one.", "clean_face_in_rev-vdW-DF2": {"sides_Å": [[13.3, 0.0], [-5.96, 11.88]], "repeats_of_its_smallest_cell": 4, "work_function_eV": 5.07, "highest_atoms_Å": "Si 3.23 7.17 -1.88; Si -1.58 10.14 -1.88; Si 8.04 4.20 -1.88; Si -0.44 1.22 -1.88; Si 4.39 10.55 -1.88; Si 5.53 1.64 -1.88; Si 9.20 7.59 -1.88; Si 0.72 4.61 -1.88; Pt 5.21 8.37 -1.12; Pt 0.40 11.34 -1.12; Pt 10.02 5.40 -1.12; Pt 1.54 2.43 -1.12; Pt 10.53 0.98 -1.12; Pt 5.72 3.95 -1.12; Pt -3.91 9.89 -1.12; Pt 0.90 6.92 -1.12; Pt 7.83 1.90 -0.97; Pt 3.02 4.87 -0.96; Pt 6.69 10.82 -0.96; Pt -1.80 7.84 -0.97; Pt 2.43 9.34 -0.97; Pt 3.58 0.42 -0.97; Pt 7.24 6.37 -0.97; Pt -1.24 3.40 -0.97; Si 0.15 9.08 0.00; Si 1.30 0.17 0.00; Si 4.96 6.11 0.00; Si 9.77 3.14 0.00; Si 2.66 11.63 0.00; Si 3.81 2.72 0.00; Si 7.48 8.66 0.00; Si -1.00 5.69 -0.01"}, "layers": [{"copies": 1, "per_nm²": 0.6, "each_further_copy_eV": {"rev-vdW-DF2": -2.68, "r²SCAN+rVV10": -2.82, "optB88-vdW": -2.75, "RPBE": -2.47, "range": "0.35 eV, 13% of their mean size (0.14 eV without RPBE)", "signs": "agree"}, "in_rev-vdW-DF2": {"copies_by_their_bonds": {"O to 1 Si": 1}, "bonds_to_the_slab_Å": {"O–Si": "1.55"}, "mean_bader_charge_e": -1.35, "work_function_eV": 5.57, "largest_move_of_a_slab_atom_Å": 0.1, "the_last_copy's_wavenumbers_cm-1": "111 126 880", "structure_Å": "O 4.05 2.48 1.58"}}, {"copies": 4, "per_nm²": 2.5, "mean_of_all_copies_eV": {"rev-vdW-DF2": -2.73, "r²SCAN+rVV10": -2.9, "optB88-vdW": -2.8, "RPBE": -2.48}, "in_rev-vdW-DF2": {"copies_by_their_bonds": {"O to 1 Si": 3, "O to 2 Si": 1}, "bonds_to_the_slab_Å": {"O–Si": "1.54 to 1.70"}, "to_the_nearest_other_copy_Å": "2.92 to 5.66", "mean_bader_charge_e": -1.4, "work_function_eV": 6.44, "largest_move_of_a_slab_atom_Å": 1.45, "the_last_copy_is_bonded": "O to 1 Si", "the_last_copy's_wavenumbers_cm-1": "101 121 881", "structure_Å": "O 3.35 2.07 1.35; O -4.75 11.99 1.56; O -0.67 5.32 1.54; O 2.93 11.27 1.53"}}, {"copies": 8, "per_nm²": 5.1, "mean_of_all_copies_eV": {"rev-vdW-DF2": -3.0, "r²SCAN+rVV10": -3.16, "optB88-vdW": -3.12, "RPBE": -2.67}, "in_rev-vdW-DF2": {"copies_by_their_bonds": {"O to 2 Si": 5, "O to 1 Pt and 1 Si": 2, "O to 1 Si": 1}, "bonds_to_the_slab_Å": {"O–Pt": "2.23 to 2.30", "O–Si": "1.55 to 1.73"}, "to_the_nearest_other_copy_Å": "2.70 to 5.19", "mean_bader_charge_e": -1.49, "work_function_eV": 6.1, "largest_move_of_a_slab_atom_Å": 1.58, "the_last_copy_is_bonded": "O to 2 Si", "the_last_copy's_wavenumbers_cm-1": "268 489 697", "structure_Å": "O 3.45 2.10 1.43; O 6.06 9.81 1.03; O 8.03 7.96 0.98; O -0.42 6.42 1.32; O 5.51 6.95 1.33; O 1.82 8.25 1.06; O 9.45 2.97 1.63; O -0.75 9.13 0.94"}}, {"copies": 12, "per_nm²": 7.6, "mean_of_all_copies_eV": {"rev-vdW-DF2": -2.95, "r²SCAN+rVV10": -3.11, "optB88-vdW": -3.08, "RPBE": -2.61}, "in_rev-vdW-DF2": {"copies_by_their_bonds": {"O to 2 Si": 7, "O to 1 Pt and 1 Si": 3, "O to 1 Si": 2}, "bonds_to_the_slab_Å": {"O–Pt": "2.19 to 2.21", "O–Si": "1.54 to 1.70"}, "to_the_nearest_other_copy_Å": "2.61 to 3.68", "mean_bader_charge_e": -1.48, "work_function_eV": 6.53, "largest_move_of_a_slab_atom_Å": 1.58, "the_last_copy_is_bonded": "O to 1 Si", "the_last_copy's_wavenumbers_cm-1": "95 112 879", "structure_Å": "O 2.68 11.51 1.57; O -0.81 6.97 1.75; O 8.34 7.78 1.15; O 4.74 2.21 1.11; O -5.38 11.54 0.72; O 5.80 6.53 1.27; O 2.18 1.85 1.53; O 6.11 9.31 0.82; O -1.07 9.63 1.09; O 1.40 8.38 0.78; O -0.07 4.59 0.98; O 9.81 3.12 1.56"}}, {"copies": 16, "per_nm²": 10.1, "mean_of_all_copies_eV": {"rev-vdW-DF2": -2.8, "r²SCAN+rVV10": -2.94, "optB88-vdW": -2.94, "RPBE": -2.42}, "in_rev-vdW-DF2": {"copies_by_their_bonds": {"O to 2 Si": 8, "O to 1 Pt and 1 Si": 6, "O to 2 Pt and 1 Si": 2}, "bonds_to_the_slab_Å": {"O–Pt": "2.20 to 2.33", "O–Si": "1.55 to 1.71"}, "to_the_nearest_other_copy_Å": "2.62 to 2.79", "mean_bader_charge_e": -1.46, "work_function_eV": 6.19, "largest_move_of_a_slab_atom_Å": 1.51, "the_last_copy_is_bonded": "O to 1 Pt and 1 Si", "the_last_copy's_wavenumbers_cm-1": "141 339 787", "structure_Å": "O 1.16 10.21 1.70; O -3.50 11.19 0.37; O 8.25 7.99 0.86; O -0.20 5.22 0.86; O 10.65 5.22 1.80; O 2.17 1.68 1.62; O 3.72 10.81 1.20; O 4.69 2.54 0.95; O 13.20 0.04 0.97; O 3.38 6.22 0.89; O 8.39 3.81 1.15; O 5.67 7.82 1.64; O 5.97 5.36 0.66; O 10.94 2.59 0.98; O 7.77 0.99 1.18; O -0.59 8.41 0.77"}}, {"copies": 17, "per_nm²": 10.8, "mean_of_all_copies_eV": {"rev-vdW-DF2": -2.82, "r²SCAN+rVV10": -2.96, "optB88-vdW": -2.96, "RPBE": -2.4}, "in_rev-vdW-DF2": {"copies_by_their_bonds": {"O to 2 Si": 9, "O to 1 Pt and 1 Si": 4, "O to 2 Pt and 1 Si": 3, "O to 1 Pt and 2 Si": 1}, "bonds_to_the_slab_Å": {"O–Pt": "2.14 to 2.31", "O–Si": "1.58 to 1.73"}, "to_the_nearest_other_copy_Å": "2.58 to 2.74", "copies_under_a_slab_atom": 2, "mean_bader_charge_e": -1.47, "work_function_eV": 6.33, "largest_move_of_a_slab_atom_Å": 1.72, "the_last_copy_is_bonded": "O to 1 Pt and 2 Si", "the_last_copy's_wavenumbers_cm-1": "259 502 724", "structure_Å": "O 2.41 1.29 1.41; O 5.76 5.21 0.63; O 7.10 0.84 1.14; O 3.18 5.59 1.47; O 8.41 4.02 1.20; O -3.68 10.88 0.09; O 0.80 9.97 1.86; O 5.21 7.65 1.45; O -0.41 5.55 0.99; O 7.21 11.84 0.92; O -1.07 8.13 1.42; O 3.18 10.91 1.14; O 1.27 7.81 0.18; O 11.03 3.25 1.05; O 7.85 7.85 0.81; O 10.41 5.92 1.59; O 3.99 6.77 -0.68"}}], "denser_layers": "With 18 copies PET-MAD's relaxations left no such layer: one of the slab's atoms left its site (30 starts); two copies came within bonding distance (2 starts). DFT didn't try that count. So the last row is where the search ended, and a real layer may saturate before or after it.", "doubts": ["Some of these results are doubtful; see the notes after them."], "notes_on_the_results": {"doubts": ["With 4, 8, 12, 16, 17 in the cell, atoms of the slab move by up to 1.7 Å, which the listed structures don't show. So those energies include a lifting of atoms or a rebuilding of the face, which wasn't searched for itself. They can lie several eV a cell above the lowest, so no further copy's energy is listed between such a row and the next."]}, "run_times": ["a search for a fragment's layers with the learned potential PET-MAD (116 atoms): 3,905 s on 16 vCPUs (AMD EPYC).", "anneals by molecular dynamics, and relaxations with a learned potential, and not DFT, 6 runs (97 to 113 atoms): 92 to 130 s each on one shared H100.", "relaxations with a learned potential, and not DFT, 6 runs (97 to 113 atoms): 1 to 5 s each on one shared H100.", "rev-vdW-DF2 relaxation of a slab in our DFT code, 20 runs (96 to 113 atoms): 43 to 365 s each on 16 vCPUs (AMD EPYC).", "rev-vdW-DF2 single point on a slab in our DFT code, with a search for lower electronic states, 8 runs (96 to 113 atoms): 43 to 446 s each on 16 vCPUs (AMD EPYC).", "r²SCAN+rVV10 single point on a slab in our DFT code, with a search for lower electronic states, 7 runs (96 to 113 atoms): 178 to 315 s each on 16 vCPUs (AMD EPYC).", "optB88-vdW single point on a slab in our DFT code, with a search for lower electronic states, 7 runs (96 to 113 atoms): 41 to 76 s each on 16 vCPUs (AMD EPYC).", "RPBE single point on a slab in our DFT code, with a search for lower electronic states, 7 runs (96 to 113 atoms): 36 to 50 s each on 16 vCPUs (AMD EPYC).", "rev-vdW-DF2 force constants of an adsorbate by finite differences in our DFT code, 6 runs (97 to 113 atoms): 162 to 205 s each on 16 vCPUs (AMD EPYC)."]}